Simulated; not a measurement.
{"formula": "KAg3Mn(CN)6", "space_group": "P312", "property": "phonon spectrum", "method": {"name": "harmonic phonons by finite displacements in r²SCAN", "program": "The DFT code for the forces and phonopy 4.13 for the interpolation, with our own scripts for the force constants and sums", "known_error": "In our tests of r²SCAN on magnetic insulators, mostly with a U, the highest optical frequency at Γ, without any longitudinal shift, was typically 1% from the measured one and at worst 35% (17 crystals), and the entropy, which lacks the spins' part, up to 22% too low (4)."}, "notes": ["The force constants are from frozen waves at 4 distinct wavevectors, on a superlattice that is at least 13 Å across.", "The LO–TO splitting is from Born charges and ε∞ found by perturbation theory with PBEsol+U, on the crystal as relaxed in PBEsol+U, with a U of 3.9 eV on Mn, so the longitudinal modes and the highest frequency are less sure than the rest.", "The sums over the modes are given whether or not the crystal survives to each temperature, and leave out anharmonicity, thermal expansion and the spins' part.", "An instability between the calculated wavevectors could be missed, as could a weak one to a uniform strain.", "The Debye temperature is that of a Debye spectrum with the same mean frequency, and can lie far from the usual one, which rests on the sound waves.", "The dispersion's lines are in the reciprocal axes of the conventional cell, and run from Γ up to the wave that doubles the primitive cell. A point with * is interpolated, which is least sure for the lowest branches, and can make a real mode imaginary. At ζ = 0 the longitudinal modes have their shift for that direction.", "The remaining notes are on the crystal's structure and ground state.", "r²SCAN can choose the wrong magnetic order, or give one to a crystal that really has none."], "caution": "The crystal's structure or ground state is in some doubt; see the notes after the results.", "values": {"has_imaginary_modes": false, "highest_frequency_cm-1": 2212, "optical_frequencies_at_gamma_cm-1": [39, 39, 39, 45, 45, 48, 61, 83, 83, 111, 111, 127, 129, 129, 141, 169, 169, 187, 187, 188, 195, 200, 200, 221, 274, 274, 278, 298, 298, 310, 313, 313, 336, 343, 343, 346, 386, 386, 428, 432, 432, 435, 2197, 2197, 2197, 2206, 2206, 2212], "frequencies_at_zone_boundary_cm-1": {"M": [23, 25, 31, 34, 37, 40, 49, 61, 78, 79, 93, 96, 105, 112, 116, 126, 131, 135, 168, 170, 176, 181, 191, 194, 208, 213, 226, 278, 281, 284, 287, 292, 292, 321, 330, 331, 340, 344, 349, 395, 403, 414, 418, 431, 447, 2196, 2197, 2198, 2207, 2208, 2209], "L": [25, 27, 32, 33, 38, 39, 50, 53, 68, 78, 83, 92, 94, 112, 123, 128, 131, 137, 166, 175, 183, 184, 187, 193, 206, 218, 219, 273, 281, 286, 287, 288, 302, 318, 333, 334, 341, 344, 346, 392, 405, 408, 429, 432, 440, 2197, 2197, 2199, 2207, 2208, 2208], "A": [26, 26, 38, 38, 38, 45, 52, 52, 77, 77, 77, 108, 120, 120, 123, 131, 132, 132, 158, 158, 176, 176, 180, 202, 207, 207, 224, 279, 279, 282, 282, 285, 301, 314, 314, 342, 344, 348, 348, 406, 406, 417, 417, 421, 449, 2196, 2196, 2206, 2207, 2207, 2210]}, "dispersion_cm-1": {"(ζ, 0, 0)": {"ζ = 0": [0, 0, 0, 39, 39, 39, 45, 47, 48, 61, 83, 83, 111, 111, 127, 129, 132, 141, 169, 174, 187, 188, 190, 195, 200, 221, 226, 274, 274, 278, 298, 298, 310, 313, 314, 336, 343, 343, 346, 386, 386, 428, 432, 434, 435, 2197, 2197, 2199, 2206, 2206, 2212], "ζ = 1/4*": [12, 24, 29, 38, 39, 39, 47, 49, 62, 69, 90, 92, 107, 113, 122, 123, 130, 140, 168, 175, 181, 188, 188, 198, 204, 212, 227, 276, 278, 281, 290, 294, 302, 317, 322, 334, 341, 345, 348, 389, 393, 422, 424, 431, 444, 2196, 2197, 2199, 2206, 2207, 2211], "ζ = 1/2": [23, 25, 31, 34, 37, 40, 49, 61, 78, 79, 93, 96, 105, 112, 116, 126, 131, 135, 168, 170, 176, 181, 191, 194, 208, 213, 226, 278, 281, 284, 287, 292, 292, 321, 330, 331, 340, 344, 349, 395, 403, 414, 418, 431, 447, 2196, 2197, 2198, 2207, 2208, 2209]}, "(ζ, ζ, 0)": {"ζ = 0": [0, 0, 0, 39, 39, 39, 45, 47, 48, 61, 83, 83, 111, 111, 127, 129, 132, 141, 169, 174, 187, 188, 190, 195, 200, 221, 226, 274, 274, 278, 298, 298, 310, 313, 314, 336, 343, 343, 346, 386, 386, 428, 432, 434, 435, 2197, 2197, 2199, 2206, 2206, 2212], "ζ = 1/3*": [28, 29, 33, 34, 40, 44, 50, 55, 84, 85, 92, 95, 101, 108, 114, 123, 139, 139, 158, 169, 170, 188, 192, 194, 206, 214, 231, 274, 283, 284, 286, 287, 298, 320, 331, 332, 340, 342, 351, 400, 404, 405, 424, 426, 449, 2196, 2196, 2199, 2207, 2208, 2209], "ζ = 1/2": [23, 25, 31, 34, 37, 40, 49, 61, 78, 79, 93, 96, 105, 112, 116, 126, 131, 135, 168, 170, 176, 181, 191, 194, 208, 213, 226, 278, 281, 284, 287, 292, 292, 321, 330, 331, 340, 344, 349, 395, 403, 414, 418, 431, 447, 2196, 2197, 2198, 2207, 2208, 2209]}, "(0, 0, ζ)": {"ζ = 0": [0, 0, 0, 39, 39, 40, 45, 45, 48, 62, 83, 83, 111, 111, 127, 129, 129, 141, 169, 169, 187, 187, 195, 200, 200, 216, 222, 274, 274, 278, 298, 298, 310, 313, 313, 336, 343, 343, 346, 386, 386, 432, 432, 435, 437, 2197, 2197, 2206, 2206, 2206, 2212], "ζ = 1/4*": [20, 23, 36, 37, 37, 39, 46, 47, 69, 72, 81, 94, 107, 117, 125, 128, 132, 136, 158, 169, 181, 190, 195, 199, 203, 205, 223, 276, 277, 281, 289, 291, 306, 314, 314, 340, 345, 345, 347, 391, 396, 425, 426, 428, 445, 2196, 2196, 2206, 2206, 2207, 2211], "ζ = 1/2": [26, 26, 38, 38, 38, 45, 52, 52, 77, 77, 77, 108, 120, 120, 123, 131, 132, 132, 158, 158, 176, 176, 180, 202, 207, 207, 224, 279, 279, 282, 282, 285, 301, 314, 314, 342, 344, 348, 348, 406, 406, 417, 417, 421, 449, 2196, 2196, 2206, 2207, 2207, 2210]}}, "density_of_states": {"bin_width_cm-1": 200, "percent_of_modes": [47, 32, 9, 0, 0, 0, 0, 0, 0, 0, 5, 6]}, "mean_frequency_cm-1": 442, "mean_frequency_by_element_cm-1": {"K": 118, "Ag": 89, "Mn": 167, "C": 631, "N": 529}, "debye_temperature_of_the_mean_frequency_K": 848, "widest_gap_cm-1": 1746, "branch_groups": [{"branches": 18, "range_cm-1": [0, 145], "kinetic_energy_percent": {"Ag": 43, "N": 26, "C": 13, "K": 13}}, {"branches": 9, "range_cm-1": [156, 233], "kinetic_energy_percent": {"N": 38, "C": 27, "Mn": 23}}, {"branches": 12, "range_cm-1": [269, 351], "kinetic_energy_percent": {"C": 63, "N": 35}}, {"branches": 6, "range_cm-1": [386, 450], "kinetic_energy_percent": {"N": 50, "C": 38, "Ag": 10}}, {"branches": 6, "range_cm-1": [2196, 2212], "kinetic_energy_percent": {"C": 56, "N": 44}}], "zero_point_energy_meV_per_atom": 82.2, "vibrational_free_energy_meV_per_atom": {"50 K": 81, "100 K": 77, "200 K": 59, "298 K": 33, "600 K": -84, "1000 K": -292}, "vibrational_entropy_J_per_K_mol_atoms": {"50 K": 5.2, "100 K": 11.5, "200 K": 21.9, "298 K": 29.4, "600 K": 44.0, "1000 K": 55.5}, "isochoric_heat_capacity_J_per_K_mol_atoms": {"50 K": 6.6, "100 K": 11.9, "200 K": 17.7, "298 K": 19.8, "600 K": 21.8, "1000 K": 23.1}, "isochoric_specific_heat_at_298_K_J_per_g_K": 0.586, "mean_on_site_force_constant_N_per_m": {"K": 38, "Ag": 127, "Mn": 108, "C": 685, "N": 643}, "rms_displacement_along_one_axis_at_298_K_Å": {"K": 0.185, "Ag": 0.214, "Mn": 0.143, "C": 0.185, "N": 0.185}, "rms_displacement_along_one_axis_at_0_K_Å": {"K": 0.069, "Ag": 0.059, "Mn": 0.051, "C": 0.079, "N": 0.081}, "rms_displacement_by_axis_at_298_K_Å": {"K": {"c": 0.193, "perpendicular to c": 0.181}, "Ag": {"c": 0.165, "perpendicular to c": 0.234}, "Mn": {"c": 0.107, "perpendicular to c": 0.157}, "C": {"c": 0.153, "perpendicular to c": 0.2}, "N": {"c": 0.151, "perpendicular to c": 0.2}}}, "structure": {"cell": {"a": 6.757, "c": 8.212}, "sites": [["K", "1a", 0, 0, 0], ["Ag", "3k", 0.8263, 0.1737, 0.5], ["Mn", "1c", "1/3", "2/3", 0], ["C", "6l", 0.3398, 0.0166, 0.2857], ["N", "6l", 0.0756, 0.4066, 0.1643]], "relaxed_in": "r²SCAN", "starting_structure": "a measured one from the Crystallography Open Database"}, "ground_state": {"method": "r²SCAN", "program": "dft", "energy_above_hull_meV_per_atom": 298, "magnetic_order": "antiferromagnetic"}, "notes_on_the_results": {"notes": ["The optical frequencies at Γ are without the shift of the longitudinal modes, which takes none above the highest.", "The zone's boundary is listed only where a wave doubles the cell. The softest mode there has 47% of its kinetic energy on Ag, 17% on N, 13% on K, 13% on Mn and 11% on C.", "The forces are those of its calculated antiferromagnetic order at 0 K.", "The remaining notes are on the crystal's structure and ground state.", "Without a U, the gap in r²SCAN of a compound with moments on an open d shell can be several times too narrow."]}, "run_times": {"this_property": ["r²SCAN single point, 83 runs (spin-polarised): from 35 s (34 atoms, 48 k-points) to 5.1 min (68 atoms, 24 k-points) on 16 vCPUs (Intel Xeon), summing to 3.3 h.", "PBEsol+U single point (34 atoms, 32 k-points, spin-polarised): 58 s on 4 vCPUs (Intel Xeon).", "PBEsol+U single point (34 atoms, 75 k-points, spin-polarised): 38 s on 16 vCPUs (Intel Xeon).", "PBEsol+U relaxation (34 atoms, 32 k-points, spin-polarised, 5 steps): 30 s on 16 vCPUs (Intel Xeon).", "PBEsol+U single point with band energies, 2 runs (34 atoms, 75 k-points, spin-polarised): 49 s (bands at 3 k-points) and 96 s (bands at 28 k-points) on 16 vCPUs (Intel Xeon).", "PBEsol+U DFPT permittivity and Born charges with their ground state (34 atoms, 32 k-points, further k-points of its own for the field's response, spin-polarised): 3.8 min on 16 vCPUs (Intel Xeon).", "phonopy, phonon spectrum and thermal properties from given force constants (17 atoms): 9 s on 4 vCPUs (Intel Xeon).", "phonopy, phonon density of states from given force constants (17 atoms): 5 s on 4 vCPUs (Intel Xeon).", "phonopy, phonon dispersion from given force constants (17 atoms): 2 s on 4 vCPUs (Intel Xeon).", "Together these used 55 vCPU-hours."]}}